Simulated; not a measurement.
{"formula": "PbTc(PO4)2", "space_group": "C2/m", "property": "refractive index and optical absorption", "method": {"name": "r²SCAN by independent particles, moved to HSE06's gap, without excitons, local fields, phonons or spin–orbit coupling", "program": "dft", "known_error": "We have no test on magnets, and in our tests on 54 other crystals with direct gaps over 1.2 eV, it missed the refractive index measured below the gap by 3% on average."}, "notes": ["Spin–orbit coupling, which is left out, may change the gap and this spectrum.", "The onsets share the error of HSE06's gap. In our one test on a magnet of a 4d or 5d metal HSE06's gap was about 2 eV wider than the measured one, and in 44 magnetic insulators of 3d metals it missed by 0.7 eV on average.", "The remaining notes are on the crystal's structure and ground state.", "r²SCAN can choose the wrong magnetic order, or give one to a crystal that really has none."], "caution": "The crystal's structure or ground state is in some doubt; see the notes after the results.", "values": {"refractive_index_at_long_wavelengths": 1.91, "electronic_permittivity": 3.66, "refractive_index_at_589_nm": 1.96, "refractive_index_at_589_nm_by_polarisation": {"at 31° from a": 1.94, "at 31° from b": 1.95, "along c": 2.0}, "birefringence_at_long_wavelengths": 0.057, "birefringence_at_589_nm": 0.062, "abbe_number": 24, "onset_of_direct_absorption_at_1_per_μm_eV": 3.56, "onset_above_band_gap_eV": 0.28, "onset_of_direct_absorption_at_10_per_μm_eV": 3.9, "direct_absorption_at_589_nm_per_μm": 0, "efficiency_of_an_ideal_solar_cell_0.5_μm_thick_by_direct_absorption_percent": 1.1}, "structure": {"cell": {"a": 8.107, "b": 5.237, "c": 7.5, "beta": 93.1}, "sites": [["Pb", "2a", 0, 0, 0], ["Tc", "2c", 0, 0, 0.5], ["P", "4i", 0.3664, 0, 0.7152], ["O", "4i", 0.239, 0, 0.5575], ["O", "4i", 0.303, 0, 0.9005], ["O", "8j", 0.0223, 0.2591, 0.3046]], "relaxed_in": "r²SCAN", "starting_structure": "a calculated one from the Open Quantum Materials Database"}, "ground_state": {"method": "r²SCAN", "program": "dft", "energy_above_hull_meV_per_atom": 0, "magnetic_order": "antiferromagnetic"}, "notes_on_the_results": {"notes": ["Every transition is moved up by 1.40 eV, which makes the least direct gap 3.35 eV, as in HSE06. The band gap in HSE06 is 3.29 eV, and without phonons nothing is absorbed between the two.", "The transition across r²SCAN's least direct gap is forbidden or nearly so: its Kane energy 2|p|²/m is under 0.01 eV. No transition at that point up to 3.0 eV higher has a mean Kane energy of 1 eV.", "Some polarisation reaches 1 per μm at 3.54 eV, and at 3.65 eV all of them do, a spread of 0.10 eV. The first polarisation lies at 31° from b and the last at 16° from a, 83° apart.", "Up to 10 eV, the mean ε₂, smoothed by 0.1 eV, has peaks of 1.2 at 4.0 eV, 2.2 at 5.8 eV, 4.2 at 8.2 eV and 4.7 at 9.1 eV.", "In a magnet one shift for all transitions is crude, and those within an ion's own shell, which colour many such crystals, are missing. Its magnetic order, with its orbitals, has less symmetry than the given structure, and so adds to any difference between polarisations. Domains, or warmth, would average that part out. With Pb, spin–orbit coupling could lower the edge by anything from almost nothing to about 1.2 eV, and no value from this spectrum is corrected for that. If p, d or f levels of Pb form a band edge, spin–orbit coupling mixes them, which can brighten a weak or forbidden transition, though not one that parity forbids, and can shrink the spread between polarisations.", "The remaining notes are on the crystal's structure and ground state.", "Without a U, the gap in r²SCAN of a compound with moments on an open d shell can be several times too narrow."]}, "run_times": {"this_property": ["HSE06 single point with band energies (24 atoms, 32 k-points, bands at 2 k-points, spin-polarised): 2.0 min on 16 vCPUs (Intel Xeon).", "r²SCAN single point with independent-particle optics (24 atoms, 128 k-points, 167 bands, k·p interpolation between the k-points, spin-polarised): 70 s on 16 vCPUs (Intel Xeon).", "r²SCAN single point with independent-particle optics (24 atoms, 128 k-points, 1 k-point for the optics, 44 empty bands, spin-polarised): 68 s on 16 vCPUs (Intel Xeon).", "Together these used 69 vCPU-minutes."]}}